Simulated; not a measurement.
{"formula": "RbLiCmO3", "space_group": "Cmcm", "property": "relaxed structure and formation energy", "method": {"name": "r²SCAN", "program": "dft", "known_error": "On compounds of Pa to Cm in our tests, with or without rVV10, it missed over 50 measured formation enthalpies by 0.07 to 0.08 eV per atom and 147 volumes by 2.2% on average."}, "notes": ["DFT took every step of the relaxation. No distortion of lower symmetry was looked for, except any that an order of spins or orbitals brings, so the crystal may be unstable against one.", "The values with spin–orbit coupling rest on a further run, with no atom moved and the spins started along c. All the others leave it out. With Pa to Cm we haven't tested the coupling's effect on the formation energy against measurement, and it can differ much between functionals and between programs.", "The hull is built from a list of measured and predicted phases of these elements, in the same method. Most of those were relaxed by a learned potential and then loosely by DFT, which in a few left the potential's cell as it was.", "In our tests the cohesive energies of Th to Cm missed by up to 1 eV per atom.", "The density takes Cm's mass number as 247.", "The states at the Fermi level are averaged over about 0.1 eV.", "A label such as O1 counts that element's sites, in the structure's order.", "Our list of phases has no other structure of this formula, so none was compared.", "Nearly all the compounds of Cm from which the hull is built are copies of like elements' compounds, so a missing competing phase is likelier than usual.", "A partly filled 5f shell has several states in r²SCAN, and a calculation can end in one that is up to 0.1 eV per atom above the lowest, with another gap and another ranking of the magnetic orders.", "The moments on curium are the spins alone, without the orbital moment, which opposes the spin and is usually as large or larger. The real moments on curium, and their order, may be quite different, or they may vanish.", "Curium has no stable isotope, so this crystal is radioactive.", "r²SCAN can choose the wrong magnetic order in a metal."], "caution": "Some of these results are doubtful; see the notes after them.", "structure": {"cell": {"a": 3.526, "b": 12.184, "c": 8.982}, "sites": [["Rb", "4c", 0, 0.2666, 0.25], ["Li", "4c", 0, 0.5422, 0.25], ["Cm", "4a", 0, 0, 0], ["O", "4c", 0, 0.9665, 0.25], ["O", "8f", 0, 0.393, 0.5559]], "relaxed_in": "r²SCAN", "before_relaxation": {"source": "a guess, made by putting other elements into another crystal's structure, with its cell estimated from like compounds, by learned potentials and a fit to DFT's volumes", "space_group": "Cmcm", "cell": {"a": 3.526, "b": 12.293, "c": 8.916}, "sites": [["Rb", "4c", 0, 0.2645, 0.25], ["Li", "4c", 0, 0.5413, 0.25], ["Cm", "4a", 0, 0, 0], ["O", "4c", 0, 0.9651, 0.25], ["O", "8f", 0, 0.3953, 0.5566]]}}, "values": {"formation_energy_eV_per_atom": -2.385, "energy_above_hull_meV_per_atom": 0, "cohesive_energy_eV_per_atom": 4.82, "band_gap_eV": 0.0, "states_at_fermi_level_per_eV_per_atom": 0.24, "unenhanced_sommerfeld_coefficient_mJ_per_K2_per_mol_of_atoms": 0.57, "density_g_per_cm3": 6.67, "volume_Å3_per_atom": 16.08, "magnetic_order": "ferromagnetic", "kind_of_order_is_decided_in_this_method": false, "net_moment_μB_per_formula_unit": 6.0, "formation_energy_with_spin_orbit_eV_per_atom": -2.421, "band_gap_with_spin_orbit_eV": 0.0, "states_at_fermi_level_with_spin_orbit_per_eV_per_atom": 0.24, "dimensions_of_bonding": 3, "is_polar": false, "nearest_neighbours_Å": {"Li–O": 1.91, "Cm–O": 2.25, "Rb–O": 3.01}, "neighbours": {"Rb": "8 O (2 at 3.01 and 6 at 3.15 Å) [1 more O at 3.66 Å]", "Li": "4 O (2 at 1.91 and 2 at 1.99 Å) [LiO₄, with angles of 101, 125 and 131°]", "Cm": "6 O (4 at 2.25 and 2 at 2.28 Å) [CmO₆ octahedron, angles 77 to 103°]", "O1": "2 Li at 1.99 Å (125° apart), 2 Cm at 2.28 Å and 2 Rb at 3.01 Å", "O2": "1 Li at 1.91 Å, 2 Cm at 2.25 Å and 3 Rb at 3.15 Å"}, "shortest_distances_of_other_pairs_Å": {"Li–Cm": 2.9, "Rb–Li": 3.25, "Rb–Rb": 3.53, "Li–Li": 3.53, "Cm–Cm": 3.53, "Rb–Cm": 3.95}, "lowest_mixture_of_other_formulas": [{"formula": "Rb3CmO4", "space_group": "P2/c", "share_of_atoms": 0.444, "formation_energy_eV_per_atom": -1.963, "structure_is_by_analogy": true}, {"formula": "Li2O", "space_group": "Fm-3m", "share_of_atoms": 0.25, "formation_energy_eV_per_atom": -1.982, "structure_is_from": "the Materials Project"}, {"formula": "Cm7O12", "space_group": "R-3", "share_of_atoms": 0.198, "formation_energy_eV_per_atom": -3.306, "structure_is_by_analogy": true}, {"formula": "Cm11O20", "space_group": "P-1", "share_of_atoms": 0.108, "formation_energy_eV_per_atom": -3.207, "structure_is_by_analogy": true}], "energy_above_that_mixture_meV_per_atom": -18}, "notes_on_the_results": {"notes": ["Through its 4 O, Li shares edges with 4 Cm, and corners with 2 Li (Li–O–Li 125°). Through its 6 O, Cm shares edges with 4 Li and 2 Cm, and corners with 2 Cm (Cm–O–Cm 159°). That count leaves out Rb.", "The formation energy is relative to bcc Rb, bcc Li, antiferromagnetic distorted double hcp Cm and O₂ molecules.", "The relaxed crystal is itself among the listed phases, one built by analogy with a form of RbLiCeO₃.", "The magnetic order is undecided, since an order that lay near or below parallel spins in rougher runs has no final run on this structure.", "The gap depends on the magnetic order: on the k-points of the final runs in r²SCAN, an order with opposed spins at +7.0 meV per Cm has a gap of about 0.4 eV, where the given order has none.", "A distortion to a lower symmetry strains the crystal by up to 1.3% and shifts atoms by up to 0.08 Å, which is averaged out in the structure that is given. Before that averaging, Cm has 6 O (2 at 2.16, 2 at 2.28 and 2 at 2.34 Å).", "It has no gap, as the valence and conduction bands overlap, by at least 0.42 eV. r²SCAN puts the filled 5f levels of curium too high and the empty ones too low, which can close a gap, and then makes its magnetic order unreliable. Such salts are usually insulators, so the real crystal may well have a gap.", "With spin–orbit coupling it has no gap, as the valence and conduction bands, of both spins together, overlap by at least 0.31 eV. Without it there is none, as they overlap by at least 0.42 eV. The two overlaps come from different k-points, so a change in them needn't all be the coupling's."]}, "run_times": {"relaxation_and_ground_state": ["r²SCAN single point, 8 runs (12 atoms, spin-polarised): from 38 s (120 k-points, light settings) to 70 s (192 k-points, light settings) on 4 vCPUs (Intel Xeon), summing to 6.7 min.", "r²SCAN single point, 19 runs (spin-polarised): from 11 s (24 atoms, 60 k-points, light settings) to 2.3 min (24 atoms, 240 k-points) on 16 vCPUs, summing to 16 min.", "r²SCAN relaxation, 5 runs (spin-polarised): from 2.2 min (12 atoms, 270 k-points, 7 steps) to 17 min (24 atoms, 108 k-points, 11 steps) on 16 vCPUs, summing to 35 min.", "r²SCAN single point with band energies, 4 runs (12 atoms, 448 k-points, spin-polarised): from 59 s (bands at 45 k-points) to 1.7 min (bands at 381 k-points) on 16 vCPUs (Intel Xeon), summing to 5.3 min.", "r²SCAN single point with density of states (12 atoms, 96 k-points, 768-point k-mesh for the density of states, spin-polarised): 37 s on 16 vCPUs (Intel Xeon).", "r²SCAN+SOC single point with density of states (12 atoms, 96 k-points, 768-point k-mesh for the density of states): 4.5 min on 16 vCPUs (Intel Xeon).", "r²SCAN+SOC single point with band energies (12 atoms, 96 k-points, bands at 18 k-points): 2.1 min on 16 vCPUs (Intel Xeon).", "Together these used 17 vCPU-hours."]}}